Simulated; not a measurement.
{"formula": "AlAs", "space_group": "P4_2/mnm", "property": "electronic permittivity and Born charges", "method": {"name": "HSE06 perturbation theory, with the ions held, on the structure from r²SCAN", "program": "dft", "known_error": "In our tests of HSE06 on 19 crystals without moments, the electronic permittivity was typically 2% from the measured one, and at worst 35% too low."}, "notes": ["The indices and the reflectance, at normal incidence, hold well below the gap and above the vibrations, and the polarisability is by Clausius and Mossotti's relation. A single permittivity is a mean over directions, and the single index and the reflectance follow from the mean electronic permittivity. The principal indices are listed lowest first, and the birefringence is their spread.", "Tensors have x along a and y in the plane of a and b, and a Born tensor is that of the atom at its site's listed position, with a row for each direction of the field.", "The structure's stability wasn't tested in HSE06.", "The remaining notes are on the crystal's structure and ground state.", "The gap in r²SCAN is typically 20 to 30% too narrow, by our tests."], "values": {"electronic_permittivity": 7.81, "refractive_index": 2.79, "principal_refractive_indices": [2.76, 2.812, 2.812], "birefringence": 0.051, "reflectance_below_the_gap": 0.224, "electronic_polarisability_Å3_per_formula_unit": 7.94, "electronic_permittivity_tensor": [[7.91, 0, 0], [0, 7.91, 0], [0, 0, 7.62]], "born_charges_e": [{"site": "Al", "mean": 2.17, "tensor": [[2.22, 0.45, 0], [0.45, 2.22, 0], [0, 0, 2.08]]}, {"site": "As", "mean": -2.17, "tensor": [[-2.22, 0.39, 0], [0.39, -2.22, 0], [0, 0, -2.08]]}]}, "measured": ["Measured on AlAs (phase not stated): electronic permittivity 8.16 (printed as refractive index squared).", "Measured on AlAs (F-43m): electronic permittivity 8.16 (300 K).", "Measured on AlAs (zincblende, F-43m): refractive index 3.178 (at 573 nm).", "Measured on AlAs (F-43m): refractive index 2.97 (at 900 nm).", "Measured on AlAs (F-43m): refractive index 2.97 (300 K)."], "structure": {"cell": {"a": 6.894, "c": 4.034}, "sites": [["Al", "4f", 0.1722, 0.1722, 0], ["As", "4g", 0.1867, 0.8133, 0]], "relaxed_in": "r²SCAN", "starting_structure": "a calculated one from the Alexandria database"}, "ground_state": {"method": "r²SCAN", "program": "dft", "energy_above_hull_meV_per_atom": 73, "magnetic_order": "none"}, "notes_on_the_results": {"notes": ["The remaining notes are on the crystal's structure and ground state.", "The crystal lies 73 meV per atom above another structure of this formula, a measured one (COD 1540257) in space group F-43m."]}, "run_times": {"this_property": ["HSE06 single point (8 atoms, 24 k-points): 6 s on 16 vCPUs (AMD EPYC).", "HSE06 DFPT permittivity and Born charges with their ground state (8 atoms, 24 k-points, further k-points of its own for the field's response): 96 s on 16 vCPUs (AMD EPYC).", "Together these used 27 vCPU-minutes."]}}